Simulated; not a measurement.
{"formula": "Mn2Ti3Sn(PO4)6", "space_group": "R3", "property": "band gap and magnetic moments under pressure", "method": {"name": "r²SCAN+U (U = 1.7 eV on Mn and 1.4 eV on Ti), from cells of slightly less and more volume with the shape and atoms relaxed, at 0 K", "program": "dft", "known_error": "In our tests of r²SCAN on nine mostly stiff crystals without moments, the gap's dE/d ln V was on average 1.0 eV from the measured one and its dE/dP 7 meV per GPa, though a soft crystal's error per GPa can be many times that, and those tests say nothing of a magnet's slopes."}, "notes": ["The slopes leave out spin–orbit coupling, which can change them.", "The remaining notes are on the crystal's structure and ground state.", "In our tests on oxides, the gap in r²SCAN with a U missed measured ones by 0.5 eV on average, and was about as often too wide as too narrow.", "r²SCAN+U can choose the wrong magnetic order, or give one to a crystal that really has none."], "caution": "Some of these results are doubtful; see the notes after them.", "values": {"gap_slope_with_pressure_meV_per_GPa": -2.3, "gap_slope_with_log_volume_eV": 0.31, "least_direct_gap_slope_with_log_volume_eV": -0.08, "log_moment_slope_with_log_volume": 0.09, "hydrostatic_bulk_modulus_GPa": 137}, "structure": {"cell": {"a": 8.671, "c": 21}, "sites": [["Mn", "3a", 0, 0, 0.0014], ["Mn", "3a", 0, 0, 0.4975], ["Ti", "3a", 0, 0, 0.139], ["Ti", "3a", 0, 0, 0.3495], ["Ti", "3a", 0, 0, 0.6389], ["Sn", "3a", 0, 0, 0.8517], ["P", "9b", -0.0023, 0.7064, 0.2446], ["P", "9b", 0.0403, 0.3675, 0.4111], ["O", "9b", 0.0009, 0.8123, 0.3039], ["O", "9b", 0.0149, 0.1776, 0.4154], ["O", "9b", 0.0238, 0.8381, 0.9199], ["O", "9b", 0.1381, 0.4578, 0.4731], ["O", "9b", 0.1414, 0.4651, 0.3523], ["O", "9b", 0.1411, 0.6789, 0.8511], ["O", "9b", 0.1615, 0.4787, 0.7408], ["O", "9b", 0.1618, 0.6837, 0.2401]], "relaxed_in": "r²SCAN+U (U = 1.7 eV on Mn and 1.4 eV on Ti)", "starting_structure": "a calculated one from the Materials Project"}, "ground_state": {"method": "r²SCAN+U", "program": "dft", "energy_above_hull_meV_per_atom": 18, "band_gap_eV": 0.66, "band_gap_with_spin_orbit_eV": 0.65, "magnetic_order": "ferrimagnetic", "kind_of_order_is_decided_in_this_method": false}, "notes_on_the_results": {"notes": ["With 2% less and more volume (steps of 0.02 in ln V), and the shape and atoms relaxed, in the same magnetic order, the pressure changes by +2.86 and −2.62 GPa, which is a bulk modulus of 137 GPa. Each 1% of volume changes a by 0.27% and c by 0.45%.", "The r²SCAN+U gap changes by −6 meV when squeezed and by +6 meV when stretched, so dE/d ln V is 0.31 eV and dE/dP is −2.3 meV per GPa.", "The least direct gap changes by +5 meV when squeezed and by +2 meV when stretched, so its dE/d ln V is −0.08 eV and its dE/dP is 0.6 meV per GPa. The two sides differ, so that slope is rough.", "The integral of the spin density's size, which is 0.33 μB per atom, changes by −0.18% when squeezed and by +0.17% when stretched, so d ln m/d ln V is 0.09.", "A slope of under 1 eV in the volume is within the method's error, so even its sign is unsure.", "The remaining notes are on the crystal's structure and ground state.", "The magnetic order is undecided, since the lowest states are too close to rank with confidence."]}, "run_times": {"this_property": ["r²SCAN+U relaxation in a fixed cell, 5 runs (36 atoms, 98 k-points, spin-polarised): from 85 s (4 steps) to 2.9 min (8 steps) on 16 vCPUs (AMD EPYC), summing to 10 min.", "r²SCAN+U single point with band energies, 3 runs (36 atoms, 98 k-points, bands at 32 k-points, spin-polarised): 49 to 51 s each on 16 vCPUs (AMD EPYC), summing to 2.5 min.", "Together these used 3.5 vCPU-hours."]}}